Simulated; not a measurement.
{"material": "amorphous SiO₂/largely crystalline HfO₂ with an oxide layer of 50% Sc and 50% W", "family": "dipole layers between amorphous silica and largely crystalline hafnia", "design": {"dopant": "W", "codopant": "Sc", "share": 50}, "added_cations_1e14_per_cm2": {"Sc": 3.63, "W": 3.63}, "method": "Learned potentials made this structure. NEP89 quenched the two films, and PET-MAD relaxed them, and then, with every mass set to 25 u, melted the middle of the stack at 5000 K, held it at 3200 K for 4.5 ps, cooled it to 1400 K in 9 ps and then to 100 K, and relaxed it. r²SCAN at 500 eV (PAW, Γ point, dipole correction) then relaxed it for up to 12 steps, towards 0.12 eV/Å. Atoms tagged 0 stayed where the potentials put them, and those tagged 2 moved as one body. The undoped stacks' and crystalline oxides' values were calculated beforehand in the DFT code, with the same PAW files. A threshold shift is the vacuum step of a blank, which is the same stack with a layer of HfO₂, less this stack's.", "check_against_measurements": "This method missed its check: for six elements, differences between mean shifts were 0.32 V off, where 0.25 was allowed and predicting no change gives 0.44. That supports a large change's direction, and not its size. The other quantities are unchecked. Measured with Sc alone, in other stacks: −0.05 V for a whole film of its oxide, with fixed charge taken out (Adachi et al., ECS Transactions 11(4), 157, 2007). No measured shift was compared for W.", "limits": "There is no silicon channel, gate metal or fixed charge, and the layer was put at the interface by hand. The potentials have no explicit long-range electrostatics. PET-MAD's energies favour large dipoles more than r²SCAN's do, so it probably exaggerates differences between layers. The slab's free faces can set its gap. The melt's height is fixed by an assumed volume for each oxide, which the added thickness mostly repeats.", "note": "This is one small glass. Its step scatters from glass to glass by 0.6 to 1.2 V, depending on the layer, so only the mean of many is a prediction. A state's shares are as the DFT code divides it among the atoms, and another division would give other shares.", "zero_of_the_shifts": "The blank only adds HfO₂ to HfO₂, which should shift nothing, yet its vacuum step lies 0.26 ± 0.05 V from that of the stack with no layer, for an unknown cause. So the zero of these shifts is unsure by about that much, and those from the blank were mostly more negative than the measured ones. This layer's mean shift is negative from the blank and positive from the stack with no layer, so the calculation doesn't show which way it moves a threshold.", "threshold_shift_of_all_cells_V": {"mean": -0.121, "standard_error": 0.074, "cells": 128, "mean_from_the_stack_with_no_layer": 0.144}, "r2SCAN": {"vacuum_step_hafnia_less_silica_eV": -1.386, "slab_gap_eV": 2.601, "highest_filled_state_shares": {"O": 0.93, "Si": 0.0, "Hf": 0.07, "W": 0.0, "Sc": 0.0}, "lowest_empty_state_shares": {"O": 0.38, "Si": 0.0, "Hf": 0.07, "W": 0.54, "Sc": 0.01}, "threshold_shift_V": -0.158, "largest_force_left_eV_per_angstrom": 0.098, "dopants": {"Sc": {"effective_coordination_number": 5.01, "oxygen_bond_angstrom": 2.084, "share_of_its_oxygens_on_Si": 0.14, "share_of_its_oxygens_on_Hf": 0.57}, "W": {"effective_coordination_number": 4.36, "oxygen_bond_angstrom": 1.825, "share_of_its_oxygens_on_Si": 0.1, "share_of_its_oxygens_on_Hf": 0.5}}, "Si_O_Si_bridges": 42, "oxygens_on_one_Si": 11, "O_O_bonds": 0}, "structure_from_the_learned_potentials": {"cell_angstrom": [10.5, 10.5, 30.0], "elements": "O Si Si Si O O O Si O O O O O O O Si O O Si Si O O Si O O Si O O Si O Si O Si O Si O O O Si O O O O O Si Si O O O Si O O O O Si O O Si O O O O O Si O Si O Si Si Si O O O O O Hf O Hf O O Hf Hf Hf Hf Hf O O O Hf O O O O Hf O Hf O O O O O O O O O O O O O Hf O Hf Hf O Hf Hf O O O O Hf Hf O O O Hf O O Hf O Hf Hf Hf O O O Hf O O O O Hf O O O O W Sc O Sc O Sc Sc O O O W O O W O O O O O O O O O W", "tags": "11101010011010101100010010001110100001111110111101101010100001010011101011112111111121212122222122121222122212212221111121112221112222112212212111111111111111111111111111", "positions_angstrom": [[8.534, 9.232, 13.95], [6.204, 8.523, 10.531], [1.566, 6.461, 11.729], [6.634, 8.382, 7.606], [6.828, 0.637, 12.565], [3.826, 2.789, 8.921], [7.151, 8.358, 11.849], [9.465, 2.589, 8.373], [0.504, 2.255, 7.91], [1.711, 1.353, 13.526], [1.674, 6.94, 10.181], [0.215, 10.23, 7.867], [6.315, 8.217, 14.621], [9.564, 5.928, 6.186], [5.172, 9.686, 10.962], [0.152, 10.073, 6.232], [0.297, 2.972, 11.991], [7.325, 5.308, 11.33], [8.408, 1.641, 5.937], [4.251, 2.934, 7.381], [5.741, 6.997, 7.608], [4.102, 0.686, 12.731], [5.97, 5.375, 7.528], [7.142, 5.053, 6.465], [5.574, 7.003, 10.338], [5.689, 0.572, 6.199], [8.088, 7.968, 7.062], [10.138, 7.206, 8.496], [10.472, 1.688, 11.042], [0.803, 9.572, 14.338], [6.028, 5.428, 10.398], [8.391, 1.663, 7.571], [4.257, 2.945, 10.458], [6.766, 9.087, 9.048], [2.854, 0.858, 6.244], [1.548, 0.157, 5.572], [4.211, 0.313, 5.529], [1.151, 1.015, 10.108], [1.015, 6.402, 8.822], [2.874, 5.79, 12.38], [4.809, 4.45, 10.924], [8.116, 6.648, 13.505], [0.249, 5.506, 11.749], [4.683, 4.481, 7.082], [0.333, 0.531, 13.653], [1.394, 8.051, 14.141], [6.11, 4.924, 13.569], [9.351, 2.206, 9.969], [3.076, 2.492, 6.319], [7.564, 5.243, 12.935], [1.676, 5.376, 7.927], [6.43, 4.784, 8.964], [8.783, 4.187, 13.133], [9.149, 4.119, 7.977], [3.087, 1.916, 12.92], [2.651, 0.53, 7.855], [1.229, 7.797, 12.573], [9.586, 7.378, 6.963], [9.504, 0.503, 5.538], [8.792, 3.213, 5.538], [6.974, 1.133, 5.348], [5.398, 1.851, 10.769], [6.045, 9.573, 6.693], [5.438, 0.573, 11.786], [5.433, 1.809, 7.235], [8.686, 4.574, 6.483], [10.158, 0.523, 12.153], [7.455, 8.13, 13.444], [10.363, 4.314, 12.786], [1.196, 0.878, 8.488], [2.936, 1.169, 16.207], [10.424, 8.464, 6.066], [4.993, 5.197, 20.729], [3.841, 5.121, 18.432], [8.241, 2.711, 21.006], [6.568, 8.547, 16.639], [10.188, 1.319, 22.837], [3.308, 4.175, 20.467], [5.121, 10.378, 20.573], [6.508, 8.283, 18.789], [4.147, 4.904, 13.616], [5.338, 6.5, 19.187], [9.996, 8.929, 20.489], [4.808, 1.453, 19.368], [6.688, 5.098, 24.225], [1.786, 5.363, 20.389], [4.939, 9.05, 24.59], [4.931, 2.639, 21.003], [4.939, 7.682, 23.119], [0.022, 5.365, 17.997], [3.183, 3.847, 22.64], [6.687, 6.566, 22.831], [10.191, 3.847, 22.642], [10.187, 5.096, 24.228], [3.185, 1.318, 22.834], [6.795, 3.861, 20.541], [4.935, 3.801, 24.59], [1.44, 9.046, 24.591], [8.472, 10.187, 19.737], [10.186, 6.566, 22.835], [10.433, 9.84, 17.353], [1.44, 3.8, 24.602], [1.437, 0.989, 24.652], [8.437, 0.993, 24.651], [1.773, 6.579, 16.973], [8.434, 6.244, 24.649], [6.694, 3.845, 22.642], [4.938, 0.991, 24.644], [5.032, 2.551, 16.652], [4.938, 2.432, 23.118], [6.695, 9.095, 22.636], [9.619, 9.081, 15.768], [1.437, 7.681, 23.117], [1.436, 6.243, 24.649], [8.438, 7.683, 23.117], [1.346, 6.652, 19.025], [3.787, 5.341, 15.521], [10.047, 7.527, 19.107], [7.918, 10.188, 16.446], [1.514, 8.135, 20.781], [10.188, 10.343, 24.222], [3.386, 9.002, 20.443], [9.291, 5.084, 15.983], [5.606, 0.347, 17.856], [3.189, 6.567, 22.835], [6.69, 10.347, 24.221], [10.19, 9.096, 22.635], [2.97, 0.2, 19.29], [6.824, 9.226, 20.499], [8.333, 7.965, 21.076], [1.437, 2.434, 23.126], [8.44, 2.436, 23.124], [3.187, 10.343, 24.221], [8.443, 3.801, 24.601], [1.632, 2.63, 20.925], [7.212, 5.556, 19.392], [3.186, 5.096, 24.226], [6.691, 1.318, 22.832], [8.406, 2.445, 17.624], [4.939, 6.243, 24.652], [8.441, 9.05, 24.592], [3.6, 7.197, 16.451], [3.187, 9.095, 22.634], [5.019, 7.843, 20.891], [4.373, 9.156, 16.438], [0.676, 4.694, 14.162], [4.545, 0.517, 16.301], [8.627, 6.028, 17.88], [3.003, 2.682, 11.466], [3.429, 3.798, 16.96], [3.316, 7.729, 18.813], [7.665, 0.717, 14.31], [9.126, 0.619, 18.012], [3.662, 3.058, 13.92], [9.718, 0.907, 14.744], [5.595, 0.551, 14.912], [1.531, 1.474, 19.548], [6.2, 2.859, 18.831], [8.389, 7.638, 16.654], [6.913, 3.074, 16.872], [1.502, 3.892, 16.448], [0.386, 1.947, 18.337], [3.14, 2.655, 18.903], [0.61, 0.186, 20.363], [7.269, 2.545, 15.209], [2.864, 7.803, 14.685], [5.467, 6.854, 17.098], [0.279, 7.277, 15.098], [7.021, 4.802, 16.901], [0.513, 5.323, 15.999]]}, "structure_after_r2SCAN": {"cell_angstrom": [10.5, 10.5, 30.0], "elements": "O Si Si Si O O O Si O O O O O O O Si O O Si Si O O Si O O Si O O Si O Si O Si O Si O O O Si O O O O O Si Si O O O Si O O O O Si O O Si O O O O O Si O Si O Si Si Si O O O O O Hf O Hf O O Hf Hf Hf Hf Hf O O O Hf O O O O Hf O Hf O O O O O O O O O O O O O Hf O Hf Hf O Hf Hf O O O O Hf Hf O O O Hf O O Hf O Hf Hf Hf O O O Hf O O O O Hf O O O O W Sc O Sc O Sc Sc O O O W O O W O O O O O O O O O W", "tags": "11101010011010101100010010001110100001111110111101101010100001010011101011112111111121212122222122121222122212212221111121112221112222112212212111111111111111111111111111", "positions_angstrom": [[8.682, 9.283, 13.824], [6.233, 8.518, 10.517], [1.672, 6.562, 11.592], [6.634, 8.382, 7.606], [6.89, 0.622, 12.463], [3.826, 2.789, 8.921], [7.298, 8.393, 11.73], [9.465, 2.589, 8.373], [0.504, 2.255, 7.91], [1.76, 1.506, 13.508], [1.802, 6.996, 10.035], [0.215, 10.23, 7.867], [6.437, 8.289, 14.452], [9.564, 5.928, 6.186], [5.17, 9.631, 10.999], [0.152, 10.073, 6.232], [0.423, 3.091, 11.842], [7.44, 5.336, 11.254], [8.408, 1.641, 5.937], [4.251, 2.934, 7.381], [5.741, 6.997, 7.608], [4.139, 0.721, 12.71], [5.97, 5.375, 7.528], [7.142, 5.053, 6.465], [5.602, 6.99, 10.375], [5.689, 0.572, 6.199], [8.088, 7.968, 7.062], [10.138, 7.206, 8.496], [10.512, 1.759, 11.013], [0.929, 9.661, 14.227], [6.093, 5.432, 10.401], [8.391, 1.663, 7.571], [4.313, 2.936, 10.438], [6.766, 9.087, 9.048], [2.854, 0.858, 6.244], [1.548, 0.157, 5.572], [4.211, 0.313, 5.529], [1.16, 1.01, 10.106], [1.044, 6.417, 8.75], [2.967, 5.873, 12.247], [4.91, 4.416, 10.972], [8.259, 6.702, 13.4], [0.336, 5.628, 11.62], [4.683, 4.481, 7.082], [0.421, 0.639, 13.651], [1.513, 8.146, 13.989], [6.233, 4.998, 13.489], [9.353, 2.22, 9.964], [3.076, 2.492, 6.319], [7.694, 5.295, 12.859], [1.633, 5.357, 7.844], [6.43, 4.784, 8.964], [8.919, 4.246, 13.032], [9.149, 4.119, 7.977], [3.16, 1.982, 12.896], [2.651, 0.53, 7.855], [1.36, 7.913, 12.418], [9.586, 7.378, 6.963], [9.504, 0.503, 5.538], [8.792, 3.213, 5.538], [6.974, 1.133, 5.348], [5.421, 1.806, 10.706], [6.045, 9.573, 6.693], [5.466, 0.552, 11.752], [5.433, 1.809, 7.235], [8.686, 4.574, 6.483], [10.163, 0.682, 12.196], [7.604, 8.184, 13.316], [10.484, 4.418, 12.647], [1.196, 0.878, 8.488], [3.036, 1.195, 16.029], [10.424, 8.464, 6.066], [5.065, 5.338, 20.524], [3.912, 5.255, 18.217], [8.315, 2.847, 20.77], [6.693, 8.6, 16.462], [10.254, 1.476, 22.604], [3.387, 4.315, 20.24], [5.185, 10.517, 20.358], [6.581, 8.404, 18.588], [4.265, 4.965, 13.44], [5.429, 6.625, 18.996], [10.058, 9.055, 20.236], [4.868, 1.593, 19.169], [6.754, 5.255, 23.992], [1.894, 5.53, 20.216], [5.006, 9.207, 24.357], [4.999, 2.787, 20.782], [5.006, 7.839, 22.886], [0.153, 5.432, 17.834], [3.25, 4.005, 22.407], [6.754, 6.723, 22.598], [10.258, 4.004, 22.41], [10.254, 5.254, 23.995], [3.252, 1.476, 22.601], [6.874, 3.989, 20.317], [5.001, 3.958, 24.357], [1.507, 9.204, 24.358], [8.539, 10.322, 19.494], [10.253, 6.724, 22.602], [10.531, 9.85, 17.276], [1.506, 3.957, 24.369], [1.503, 1.146, 24.419], [8.504, 1.15, 24.418], [1.864, 6.682, 16.789], [8.5, 6.402, 24.416], [6.761, 4.003, 22.409], [5.005, 1.148, 24.411], [5.123, 2.64, 16.423], [5.005, 2.589, 22.886], [6.762, 9.252, 22.403], [9.75, 9.132, 15.648], [1.503, 7.838, 22.884], [1.503, 6.4, 24.416], [8.505, 7.841, 22.884], [1.425, 6.773, 18.834], [3.882, 5.445, 15.328], [10.09, 7.579, 18.928], [8.03, 10.24, 16.294], [1.577, 8.292, 20.536], [10.254, 10.501, 23.99], [3.465, 9.136, 20.213], [9.425, 5.142, 15.81], [5.723, 0.498, 17.685], [3.256, 6.724, 22.602], [6.756, 10.504, 23.988], [10.256, 9.253, 22.402], [3.039, 0.337, 19.078], [6.9, 9.385, 20.274], [8.396, 8.125, 20.847], [1.503, 2.591, 22.893], [8.506, 2.593, 22.891], [3.253, 10.5, 23.988], [8.509, 3.958, 24.368], [1.686, 2.777, 20.684], [7.301, 5.684, 19.187], [3.253, 5.253, 23.993], [6.758, 1.475, 22.599], [8.466, 2.562, 17.487], [5.006, 6.401, 24.419], [8.508, 9.207, 24.36], [3.708, 7.283, 16.298], [3.253, 9.252, 22.402], [5.097, 7.989, 20.675], [4.522, 9.232, 16.288], [0.832, 4.786, 14.0], [4.662, 0.584, 16.137], [8.757, 6.091, 17.727], [3.054, 2.711, 11.435], [3.541, 3.896, 16.745], [3.407, 7.859, 18.596], [7.773, 0.752, 14.19], [9.234, 0.736, 17.783], [3.791, 3.132, 13.85], [9.83, 0.923, 14.794], [5.737, 0.596, 14.763], [1.596, 1.612, 19.31], [6.238, 3.007, 18.615], [8.504, 7.685, 16.49], [6.998, 3.169, 16.672], [1.612, 3.95, 16.272], [0.49, 2.053, 18.05], [3.208, 2.79, 18.676], [0.663, 0.34, 20.122], [7.404, 2.611, 15.027], [2.981, 7.921, 14.545], [5.578, 6.924, 16.911], [0.393, 7.352, 14.919], [7.12, 4.895, 16.673], [0.644, 5.397, 15.833]]}, "run_times": ["melt and quench of 2 cells with the learned potential PET-MAD, 64 runs (170 atoms): 4,254 to 5,451 s each on 4 vCPUs (AMD EPYC).", "r²SCAN relaxation, 128 runs (170 atoms): 150 to 1,060 s each on 16 vCPUs (AMD EPYC, Intel Xeon).", "HSE06 single point, 4 runs (170 atoms): 448 to 1,343 s each on 16 vCPUs (AMD EPYC, Intel Xeon)."]}